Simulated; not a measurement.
{"formula": "Y12Co5Te", "space_group": "Immm", "property": "Bader charges", "method": {"name": "r²SCAN, with Bader's analysis of the density", "program": "our DFT code", "known_error": "In our tests on over 100 crystals, our DFT code's and VASP's mean charges of an element differed by 0.01 e in the median, and by about 0.3 e at most, in perchlorates, where our DFT code's match a calculation with all the electrons."}, "notes": ["Sites are numbered by element in the order of the structure's list, and are given only where an element's atoms differ by 0.05 e or more.", "A Bader charge is not an oxidation state: in a salt it's usually smaller, and in an alloy it also counts how the atoms share the space.", "Our own script averages the atoms' charges, and gives any maximum of the density on a bond between two like atoms of a non-metal or metalloid to those atoms.", "Electrons between the atoms, as in an electride, count as an atom's unless the density has a maximum there.", "The values leave out spin–orbit coupling.", "The remaining notes are on the crystal's structure and ground state.", "r²SCAN can give a metal moments that are too large, or that the real one lacks, and can choose the wrong order."], "caution": "The crystal's structure or ground state is in some doubt; see the notes after the results.", "values": {"mean_charges_e": {"Y": 1.14, "Co": -2.15, "Te": -1.71}, "charges_of_unlike_sites_e": {"Y1": 1.01, "Y2": 1.17, "Y3": 1.23, "Co1": -2.64, "Co2": -1.99, "Co3": -2.06}, "mean_basin_volumes_Å3": {"Y": 21.0, "Co": 28.6, "Te": 45.1}, "electrons_outside_the_atoms_per_formula_unit": 1.17}, "structure": {"cell": {"a": 9.483, "b": 9.558, "c": 9.962}, "sites": [["Y", "8l", 0, 0.1988, 0.2111], ["Y", "8m", 0.3095, 0, 0.3098], ["Y", "8n", 0.2833, 0.1795, 0], ["Co", "2a", 0, 0, 0], ["Co", "4g", 0, 0.3824, 0], ["Co", "4j", 0.5, 0, 0.1084], ["Te", "2c", 0.5, 0.5, 0]], "relaxed_in": "r²SCAN", "starting_structure": "a calculated one from the Alexandria database"}, "ground_state": {"method": "r²SCAN", "program": "our DFT code", "energy_above_hull_meV_per_atom": 14, "magnetic_order": "ferrimagnetic", "kind_of_order_is_decided_in_this_method": false}, "notes_on_the_results": {"notes": ["The density has maxima away from the nuclei, whose 1.17 electrons per formula unit belong to no atom.", "The basins leave out 3% of the cell, where the density is under 0.001 electrons per bohr³ or belongs to no atom.", "The remaining notes are on the crystal's structure and ground state.", "The magnetic order is undecided, since the lowest states are too close to rank with confidence."]}, "run_times": {"this_property": ["Our DFT code, r²SCAN single point with Bader charges (18 atoms, 192 k-points, spin-polarised): 1.9 min on 16 vCPUs (AMD EPYC)."]}}